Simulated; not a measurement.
{"formula": "ZrPd5Si", "space_group": "P4/mmm", "property": "orbital make-up of the electronic states", "method": {"name": "r²SCAN, with Löwdin's projections of the states", "program": "our DFT code", "known_error": "In our tests on 61 crystals, our DFT code and VASP agreed within 0.05 eV on a centre and 1 point on a share nine times in ten, but another choice of orbitals often changes a share by 10 to 60% of itself, and typically moves a centre by 0.1 eV, or by 0.3 for an early metal's d and 0.7 for a metal's p."}, "notes": ["Our DFT code projects the states on free atoms' orbitals, made orthogonal by Löwdin's method, and our own script averages over energy, so counts and shares are approximate.", "A shell's centre is the mean energy of the middle 80% of its filled states, over all its element's atoms, and its marks are the means around their 10% and 90% points. Its count includes its share of the bonds, so a formally empty shell has one too.", "Energies are from the Fermi level, and states are counted down to −12 eV, or −17 for Zr 4d and Si 3p. A shell may have gaps between its marks, so its centre is a mean and needn't be a level. Weight in a distant band can pull a mark far out, and the centre too.", "Densities of states are of both spins, and are converged to about 5%, except beside narrow peaks and in dips. Those at the Fermi level are averaged over about 0.1 eV, so beside a steep edge they take in its tail.", "The rest of the states lies in shells that aren't named, such as most elements' outer s, or in no orbital, as between the atoms. Most metals' empty p shells aren't projected on, so their neighbours' counts and shares take in part of that weight."], "values": {"filled_shells": {"Zr 4d": {"electrons_per_atom": 2.8, "centre_eV": -3.77, "lower_mark_eV": -5.9, "upper_mark_eV": -1.4}, "Pd 4d": {"electrons_per_atom": 9.3, "centre_eV": -4.03, "lower_mark_eV": -5.8, "upper_mark_eV": -2.3}, "Si 3p": {"electrons_per_atom": 2.8, "centre_eV": -4.68, "lower_mark_eV": -6.7, "upper_mark_eV": -1.4}}, "states_at_the_fermi_level_per_eV_per_atom": 0.25, "mean_states_per_eV_per_atom_in_ranges_from_the_fermi_level": {"−1.5 to 0 eV": 0.17, "−0.3 to 0 eV": 0.15, "0 to 0.3 eV": 0.41, "0 to 1.5 eV": 0.68}, "shares_at_the_fermi_level_percent": {"Pd 4d": 37, "Si 3p": 23, "Zr 4d": 14, "the rest": 26}, "states_at_the_fermi_level_per_eV_per_atom_of_its_element": {"Zr 4d": 0.24, "Pd 4d": 0.13, "Si 3p": 0.4}}, "structure": {"cell": {"a": 3.991, "c": 6.885}, "sites": [["Zr", "1a", 0, 0, 0], ["Pd", "1c", 0.5, 0.5, 0], ["Pd", "4i", 0, 0.5, 0.2916], ["Si", "1d", 0.5, 0.5, 0.5]], "relaxed_in": "r²SCAN", "starting_structure": "a calculated one from the Alexandria database"}, "ground_state": {"method": "r²SCAN", "program": "our DFT code", "energy_above_hull_meV_per_atom": 0, "magnetic_order": "none"}, "notes_on_the_results": {"notes": ["Within 1.5 eV of the Fermi level the density of states, per eV and atom and averaged over about 0.1 eV, is highest (1.18) at +1.00 eV. It stays above half of that from +0.48 to +1.33 eV. Within 1.5 eV of the Fermi level it is lowest (0.11) at −0.35 eV."]}, "run_times": {"this_property": ["Our DFT code, r²SCAN single point with density of states (7 atoms, 405 k-points, 2,890-point k-mesh for the density of states): 39 s on 4 vCPUs (AMD EPYC)."]}}